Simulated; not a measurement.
{"formula": "Zn2AsI", "space_group": "I-42d", "property": "effective masses", "method": {"name": "r²SCAN+rVV10 without spin–orbit coupling or phonons, as the bare bands' conductivity masses, averaged over each edge's carriers at 300 K", "program": "The DFT code and BoltzTraP2 26.3.1", "known_error": "In our tests against HSE06 with spin–orbit coupling, r²SCAN's mean masses were 8% off for the electrons of 12 semiconductors and 13% off for the holes of nine, which were mostly too light."}, "notes": ["A carrier's mass is the harmonic mean over directions.", "The distance to the next band is the least at one k-point, among the states within 0.1 eV of the edge.", "Spin–orbit coupling on its heavy atoms can change the masses markedly.", "Spin–orbit coupling splits a degenerate valence top, and can make the holes' density-of-states mass lighter.", "The remaining notes are on the crystal's structure and ground state.", "The gap in r²SCAN+rVV10 is typically 20 to 30% too narrow, by our tests.", "With spin–orbit coupling a gap in r²SCAN+rVV10 is usually too narrow, so it needn't be nearer the real one than the gap without."], "structure": {"cell": {"a": 5.992, "c": 11.924}, "sites": [["Zn", "8d", 0.1769, 0.25, 0.125], ["As", "4a", 0, 0, 0], ["I", "4b", 0, 0, 0.5]], "relaxed_in": "r²SCAN+rVV10", "starting_structure": "a calculated one from the Open Quantum Materials Database"}, "values": {"electron_mass_mₑ": 0.14, "electron_masses_by_direction_mₑ": {"in the ab plane": 0.14, "along c": 0.16}, "electron_density_of_states_mass_mₑ": 0.14, "effective_density_of_conduction_states_at_300_K_per_cm3": 1.3e+18, "conduction_bottom_at": "Γ", "distance_to_the_next_conduction_band_eV": 0.7, "hole_mass_mₑ": 0.58, "hole_masses_by_direction_mₑ": {"in the ab plane": 0.52, "along c": 0.78}, "hole_density_of_states_mass_mₑ": 2.0, "effective_density_of_valence_states_at_300_K_per_cm3": 7.1e+19, "valence_top_at": "Γ", "distance_to_the_next_valence_band_eV": 0.0}, "ground_state": {"method": "r²SCAN+rVV10", "program": "dft", "energy_above_hull_meV_per_atom": 3, "magnetic_order": "none"}, "notes_on_the_results": {"notes": ["Two bands meet at the valence top, to within 5 meV."]}, "run_times": {"this_property": ["r²SCAN+rVV10 single point with band energies, 2 runs (8 atoms, 75 k-points): 10 s (bands at 1 k-point) and 20 s (bands at 30 k-points) on 4 vCPUs (Intel Xeon).", "r²SCAN+rVV10 single point with band energies, 5 runs (8 atoms, 75 k-points): from 12 s (bands at 162 k-points) to 31 s (bands at 256 k-points) on 16 vCPUs (Intel Xeon), summing to 1.8 min.", "BoltzTraP2, band interpolation and Boltzmann transport (8 atoms, 4 bands, 674 irreducible k-points): 14 s on 4 vCPUs (Intel Xeon).", "Together these used 31 vCPU-minutes."]}}